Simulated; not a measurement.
{"series": "A free film of ZrO2 with faces that come from the fluorite cube's {100}, 6 layers of cations thick, with its lattice free, bare", "what_changes": "the phase and its face", "about": "These values are gathered from the members' own records, and the series may have further members that aren't given here. A pair of members is compared in the methods that have both. The methods disagree on it if two put it in opposite orders, each by more than any stated margin, and it's otherwise too close to tell if one is within that margin. Signs are counted likewise. A percentage is null where the mean size is within the margin. Agreement between methods doesn't show that they're right.", "quantities": [{"quantity": "the mean surface energy of its two faces, in J/m²", "methods_and_checks": ["Single points, in VASP unless another code is named, on r²SCAN+rVV10 structures that the learned potential PET-MAD searched, at 0 K with static nuclei. One-shot HSE06 is HSE06's energy and levels on r²SCAN+rVV10's orbitals, without self-consistency. r²SCAN+rVV10's bare surface energies, as means over Wulff shapes, against 17 measured on oxides, nearly all by calorimetry on powders: 28% off on average (our mark is 25%), and 7 are too large in size; the changes between them are 79% off (mark 50%), and 37 of 49 go the right way. This missed our marks. The measurements disagree too: monoclinic ZrO2 has 3.45 J/m² by its heat of solution (Radha et al., 2009), and 1.93 by that of adsorbing water (Drazin and Castro, 2015). r²SCAN+rVV10's shifts of the outer atoms, against 18 from diffraction on TiO2, Al2O3, MgO and ZnO: 64% off on average (our mark is 40%), and 12 are too large in size; 16 of 18 have the right sign. This missed our marks. A search with twice the effort, from another seed, found a lower form, by over 0.02 J/m², in 0 of 40 bare films that keep their phase. The largest gain was 0.00 J/m², or 0% of their mean surface energy. The records give the forms so found, but a film with no such start may have missed as much."], "members": [{"member": "antipolar orthorhombic (Pbca), (001)", "note": "It was cut through a plane of cations, which left at least one face grooved or stepped, with its outer plane only partly filled. Its layers here are equal groups of cations in order of their heights as cut, and one may span two planes. It isn't the lowest form, as even at the crystal's own lattice a film that we count as having left this phase lies 0.15 J/m² lower in r²SCAN+rVV10.", "r²SCAN+rVV10": 1.962, "r²SCAN": 1.7, "PBEsol": 1.557, "LDA": 1.803, "one-shot HSE06": 1.569}, {"member": "antipolar orthorhombic (Pbca), (010)", "note": "It isn't the lowest form, as even at the crystal's own lattice a film that we count as having left this phase lies 0.01 J/m² lower in r²SCAN+rVV10.", "r²SCAN+rVV10": 1.938, "r²SCAN": 1.667, "PBEsol": 1.554, "LDA": 1.824, "one-shot HSE06": 1.51}, {"member": "antipolar orthorhombic (Pbca), (100)", "note": "It isn't the lowest form, as even at the crystal's own lattice a film that we count as having left this phase lies 0.31 J/m² lower in r²SCAN+rVV10.", "r²SCAN+rVV10": 2.102, "r²SCAN": 1.855, "PBEsol": 1.712, "LDA": 1.951, "one-shot HSE06": 1.733, "HSE06": 1.729}, {"member": "monoclinic (P2₁/c), (001)", "note": "It has left its phase, as it was cut."}, {"member": "monoclinic (P2₁/c), (010)", "r²SCAN+rVV10": 1.554, "r²SCAN": 1.353, "PBEsol": 1.277, "LDA": 1.489, "one-shot HSE06": 1.241, "HSE06": 1.242}, {"member": "monoclinic (P2₁/c), (100)", "r²SCAN+rVV10": 1.947, "r²SCAN": 1.725, "PBEsol": 1.594, "LDA": 1.817, "one-shot HSE06": 1.618, "HSE06": 1.616}, {"member": "non-polar orthorhombic (Pbcn), (100)", "note": "It has left its phase, as it was cut, and its middle fits the monoclinic (P2₁/c) crystal. ZrO2's free Pbcn crystal isn't quite a minimum in r²SCAN+rVV10. "}, {"member": "polar orthorhombic (Pca2₁), (001)", "note": "It has left its phase, as it was cut. DFT relaxed no start in that phase."}, {"member": "polar orthorhombic (Pca2₁), (010)", "note": "It isn't the lowest form, as even at the crystal's own lattice a film that we count as having left this phase lies 0.36 J/m² lower in r²SCAN+rVV10.", "r²SCAN+rVV10": 2.076, "r²SCAN": 1.84, "PBEsol": 1.695, "LDA": 1.925, "one-shot HSE06": 1.727, "HSE06": 1.724}, {"member": "polar orthorhombic (Pca2₁), (100)", "note": "It has left its phase, as it was cut."}, {"member": "tetragonal (P4₂/nmc), (001)", "note": "It has left its phase, as it was cut."}, {"member": "tetragonal (P4₂/nmc), (110)", "note": "It isn't the lowest form, as even at the crystal's own lattice a film that we count as having left this phase lies 0.45 J/m² lower in r²SCAN+rVV10.", "r²SCAN+rVV10": 2.044, "r²SCAN": 1.809, "PBEsol": 1.707, "LDA": 1.948, "one-shot HSE06": 1.678, "HSE06": 1.677}], "agreement": {"margin": 0.02, "all methods": {"on_each_member's_sign": {"agree": 7, "disagree": 0}, "on_each_pair's_order": {"agree": 15, "disagree": 2, "too_close_to_tell": 4}}, "r²SCAN against r²SCAN+rVV10": {"on_each_member's_sign": {"agree": 7, "disagree": 0}, "on_each_pair's_order": {"agree": 18, "disagree": 0, "too_close_to_tell": 3}, "mean_difference": -0.239, "mean_absolute_difference_as_percent_of_the_mean_size": 12.3, "mean_absolute_difference_in_changes_between_members_as_percent_of_their_mean_size": 15.0}, "PBEsol against r²SCAN+rVV10": {"on_each_member's_sign": {"agree": 7, "disagree": 0}, "on_each_pair's_order": {"agree": 15, "disagree": 0, "too_close_to_tell": 6}, "mean_difference": -0.361, "mean_absolute_difference_as_percent_of_the_mean_size": 18.5, "mean_absolute_difference_in_changes_between_members_as_percent_of_their_mean_size": 25.8}, "LDA against r²SCAN+rVV10": {"on_each_member's_sign": {"agree": 7, "disagree": 0}, "on_each_pair's_order": {"agree": 16, "disagree": 2, "too_close_to_tell": 3}, "mean_difference": -0.124, "mean_absolute_difference_as_percent_of_the_mean_size": 6.4, "mean_absolute_difference_in_changes_between_members_as_percent_of_their_mean_size": 21.3}, "one-shot HSE06 against r²SCAN+rVV10": {"on_each_member's_sign": {"agree": 7, "disagree": 0}, "on_each_pair's_order": {"agree": 18, "disagree": 0, "too_close_to_tell": 3}, "mean_difference": -0.364, "mean_absolute_difference_as_percent_of_the_mean_size": 18.7, "mean_absolute_difference_in_changes_between_members_as_percent_of_their_mean_size": 24.4}, "HSE06 against r²SCAN+rVV10": {"on_each_member's_sign": {"agree": 5, "disagree": 0}, "on_each_pair's_order": {"agree": 9, "disagree": 0, "too_close_to_tell": 1}, "mean_difference": -0.347, "mean_absolute_difference_as_percent_of_the_mean_size": 17.8, "mean_absolute_difference_in_changes_between_members_as_percent_of_their_mean_size": 12.9}}}, {"quantity": "the film's energy over the compound's usual crystal, in meV per cation", "methods_and_checks": ["Single points, in VASP unless another code is named, on r²SCAN+rVV10 structures that the learned potential PET-MAD searched, at 0 K with static nuclei. One-shot HSE06 is HSE06's energy and levels on r²SCAN+rVV10's orbitals, without self-consistency. r²SCAN+rVV10's bare surface energies, as means over Wulff shapes, against 17 measured on oxides, nearly all by calorimetry on powders: 28% off on average (our mark is 25%), and 7 are too large in size; the changes between them are 79% off (mark 50%), and 37 of 49 go the right way. This missed our marks. The measurements disagree too: monoclinic ZrO2 has 3.45 J/m² by its heat of solution (Radha et al., 2009), and 1.93 by that of adsorbing water (Drazin and Castro, 2015). r²SCAN+rVV10's shifts of the outer atoms, against 18 from diffraction on TiO2, Al2O3, MgO and ZnO: 64% off on average (our mark is 40%), and 12 are too large in size; 16 of 18 have the right sign. This missed our marks. A search with twice the effort, from another seed, found a lower form, by over 0.02 J/m², in 0 of 40 bare films that keep their phase. The largest gain was 0.00 J/m², or 0% of their mean surface energy. The records give the forms so found, but a film with no such start may have missed as much."], "members": [{"member": "antipolar orthorhombic (Pbca), (001)", "note": "It was cut through a plane of cations, which left at least one face grooved or stepped, with its outer plane only partly filled. Its layers here are equal groups of cations in order of their heights as cut, and one may span two planes. It isn't the lowest form, as even at the crystal's own lattice a film that we count as having left this phase lies 0.15 J/m² lower in r²SCAN+rVV10.", "r²SCAN+rVV10": 561.8, "r²SCAN": 508.4, "PBEsol": 470.2, "LDA": 523.5, "one-shot HSE06": 486.8}, {"member": "antipolar orthorhombic (Pbca), (010)", "note": "It isn't the lowest form, as even at the crystal's own lattice a film that we count as having left this phase lies 0.01 J/m² lower in r²SCAN+rVV10.", "r²SCAN+rVV10": 537.0, "r²SCAN": 483.7, "PBEsol": 454.9, "LDA": 512.1, "one-shot HSE06": 456.6}, {"member": "antipolar orthorhombic (Pbca), (100)", "note": "It isn't the lowest form, as even at the crystal's own lattice a film that we count as having left this phase lies 0.31 J/m² lower in r²SCAN+rVV10.", "r²SCAN+rVV10": 606.1, "r²SCAN": 556.2, "PBEsol": 517.7, "LDA": 569.5, "one-shot HSE06": 537.0, "HSE06": 536.6}, {"member": "monoclinic (P2₁/c), (001)", "note": "It has left its phase, as it was cut.", "r²SCAN+rVV10": 373.7, "r²SCAN": 311.4, "PBEsol": 291.6, "LDA": 360.5, "one-shot HSE06": 272.9, "HSE06": 273.3}, {"member": "monoclinic (P2₁/c), (010)", "r²SCAN+rVV10": 433.3, "r²SCAN": 377.1, "PBEsol": 355.9, "LDA": 415.0, "one-shot HSE06": 345.9, "HSE06": 346.3}, {"member": "monoclinic (P2₁/c), (100)", "r²SCAN+rVV10": 560.9, "r²SCAN": 496.8, "PBEsol": 459.1, "LDA": 523.3, "one-shot HSE06": 466.1, "HSE06": 465.5}, {"member": "non-polar orthorhombic (Pbcn), (100)", "note": "It has left its phase, as it was cut, and its middle fits the monoclinic (P2₁/c) crystal. ZrO2's free Pbcn crystal isn't quite a minimum in r²SCAN+rVV10. ", "r²SCAN+rVV10": 560.7, "r²SCAN": 496.7, "PBEsol": 459.1, "LDA": 523.2, "one-shot HSE06": 465.2, "HSE06": 464.7}, {"member": "polar orthorhombic (Pca2₁), (001)", "note": "It has left its phase, as it was cut. DFT relaxed no start in that phase.", "r²SCAN+rVV10": 373.9, "r²SCAN": 311.8, "PBEsol": 291.5, "LDA": 359.9, "one-shot HSE06": 273.6, "HSE06": 273.9}, {"member": "polar orthorhombic (Pca2₁), (010)", "note": "It isn't the lowest form, as even at the crystal's own lattice a film that we count as having left this phase lies 0.36 J/m² lower in r²SCAN+rVV10.", "r²SCAN+rVV10": 613.8, "r²SCAN": 563.3, "PBEsol": 524.9, "LDA": 577.1, "one-shot HSE06": 544.1, "HSE06": 543.6}, {"member": "polar orthorhombic (Pca2₁), (100)", "note": "It has left its phase, as it was cut.", "r²SCAN+rVV10": 376.3, "r²SCAN": 314.0, "PBEsol": 294.6, "LDA": 363.6, "one-shot HSE06": 277.0, "HSE06": 277.3}, {"member": "tetragonal (P4₂/nmc), (001)", "note": "It has left its phase, as it was cut.", "r²SCAN+rVV10": 373.7, "r²SCAN": 311.5, "PBEsol": 291.0, "LDA": 359.2, "one-shot HSE06": 275.0, "HSE06": 275.1}, {"member": "tetragonal (P4₂/nmc), (110)", "note": "It isn't the lowest form, as even at the crystal's own lattice a film that we count as having left this phase lies 0.45 J/m² lower in r²SCAN+rVV10.", "r²SCAN+rVV10": 623.5, "r²SCAN": 577.7, "PBEsol": 548.4, "LDA": 590.7, "one-shot HSE06": 558.4, "HSE06": 556.8}], "agreement": {"margin": 3.0, "all methods": {"on_each_member's_sign": {"agree": 12, "disagree": 0}, "on_each_pair's_order": {"agree": 57, "disagree": 0, "too_close_to_tell": 9}}, "r²SCAN against r²SCAN+rVV10": {"on_each_member's_sign": {"agree": 12, "disagree": 0}, "on_each_pair's_order": {"agree": 57, "disagree": 0, "too_close_to_tell": 9}, "mean_difference": -57.2, "mean_absolute_difference_as_percent_of_the_mean_size": 11.4, "mean_absolute_difference_in_changes_between_members_as_percent_of_their_mean_size": 6.2}, "PBEsol against r²SCAN+rVV10": {"on_each_member's_sign": {"agree": 12, "disagree": 0}, "on_each_pair's_order": {"agree": 57, "disagree": 0, "too_close_to_tell": 9}, "mean_difference": -86.3, "mean_absolute_difference_as_percent_of_the_mean_size": 17.3, "mean_absolute_difference_in_changes_between_members_as_percent_of_their_mean_size": 8.1}, "LDA against r²SCAN+rVV10": {"on_each_member's_sign": {"agree": 12, "disagree": 0}, "on_each_pair's_order": {"agree": 57, "disagree": 0, "too_close_to_tell": 9}, "mean_difference": -26.4, "mean_absolute_difference_as_percent_of_the_mean_size": 5.3, "mean_absolute_difference_in_changes_between_members_as_percent_of_their_mean_size": 10.7}, "one-shot HSE06 against r²SCAN+rVV10": {"on_each_member's_sign": {"agree": 12, "disagree": 0}, "on_each_pair's_order": {"agree": 57, "disagree": 0, "too_close_to_tell": 9}, "mean_difference": -86.3, "mean_absolute_difference_as_percent_of_the_mean_size": 17.3, "mean_absolute_difference_in_changes_between_members_as_percent_of_their_mean_size": 13.4}, "HSE06 against r²SCAN+rVV10": {"on_each_member's_sign": {"agree": 10, "disagree": 0}, "on_each_pair's_order": {"agree": 38, "disagree": 0, "too_close_to_tell": 7}, "mean_difference": -88.3, "mean_absolute_difference_as_percent_of_the_mean_size": 18.0, "mean_absolute_difference_in_changes_between_members_as_percent_of_their_mean_size": 12.1}}}, {"quantity": "the film's gap, in eV", "methods_and_checks": ["Single points, in VASP unless another code is named, on r²SCAN+rVV10 structures that the learned potential PET-MAD searched, at 0 K with static nuclei. One-shot HSE06 is HSE06's energy and levels on r²SCAN+rVV10's orbitals, without self-consistency. The crystals' ionisation energies in HSE06, one-shot or self-consistent, against 9 from photoemission on oxides and GaN: 7% off on average (our mark is 10%), and 3 are too large in size; the changes between them are 71% off (mark 50%), and 24 of 27 go the right way. This missed our marks. A search with twice the effort, from another seed, found a lower form, by over 0.02 J/m², in 0 of 40 bare films that keep their phase. The largest gain was 0.00 J/m², or 0% of their mean surface energy. The records give the forms so found, but a film with no such start may have missed as much. One-shot gaps are wider than self-consistent ones by 10% in TiO2, 32% in CeO2, and within 5% of them in our other compounds that had both."], "members": [{"member": "antipolar orthorhombic (Pbca), (001)", "note": "It was cut through a plane of cations, which left at least one face grooved or stepped, with its outer plane only partly filled. Its layers here are equal groups of cations in order of their heights as cut, and one may span two planes. It isn't the lowest form, as even at the crystal's own lattice a film that we count as having left this phase lies 0.15 J/m² lower in r²SCAN+rVV10.", "r²SCAN+rVV10": 3.77, "one-shot HSE06": 4.93}, {"member": "antipolar orthorhombic (Pbca), (010)", "note": "It isn't the lowest form, as even at the crystal's own lattice a film that we count as having left this phase lies 0.01 J/m² lower in r²SCAN+rVV10.", "r²SCAN+rVV10": 3.63, "one-shot HSE06": 4.86}, {"member": "antipolar orthorhombic (Pbca), (100)", "note": "It isn't the lowest form, as even at the crystal's own lattice a film that we count as having left this phase lies 0.31 J/m² lower in r²SCAN+rVV10.", "r²SCAN+rVV10": 4.06, "one-shot HSE06": 5.24, "HSE06": 5.13}, {"member": "monoclinic (P2₁/c), (001)", "note": "It has left its phase, as it was cut.", "r²SCAN+rVV10": 4.61, "one-shot HSE06": 5.87, "HSE06": 5.75}, {"member": "monoclinic (P2₁/c), (010)", "r²SCAN+rVV10": 4.04, "one-shot HSE06": 5.25, "HSE06": 5.16}, {"member": "monoclinic (P2₁/c), (100)", "r²SCAN+rVV10": 3.96, "one-shot HSE06": 5.13, "HSE06": 5.01}, {"member": "non-polar orthorhombic (Pbcn), (100)", "note": "It has left its phase, as it was cut, and its middle fits the monoclinic (P2₁/c) crystal. ZrO2's free Pbcn crystal isn't quite a minimum in r²SCAN+rVV10. ", "r²SCAN+rVV10": 3.96, "one-shot HSE06": 5.13, "HSE06": 5.01}, {"member": "polar orthorhombic (Pca2₁), (001)", "note": "It has left its phase, as it was cut. DFT relaxed no start in that phase.", "r²SCAN+rVV10": 4.61, "one-shot HSE06": 5.86, "HSE06": 5.74}, {"member": "polar orthorhombic (Pca2₁), (010)", "note": "It isn't the lowest form, as even at the crystal's own lattice a film that we count as having left this phase lies 0.36 J/m² lower in r²SCAN+rVV10.", "r²SCAN+rVV10": 4.08, "one-shot HSE06": 5.23, "HSE06": 5.13}, {"member": "polar orthorhombic (Pca2₁), (100)", "note": "It has left its phase, as it was cut.", "r²SCAN+rVV10": 4.61, "one-shot HSE06": 5.86, "HSE06": 5.74}, {"member": "tetragonal (P4₂/nmc), (001)", "note": "It has left its phase, as it was cut.", "r²SCAN+rVV10": 4.61, "one-shot HSE06": 5.86, "HSE06": 5.75}, {"member": "tetragonal (P4₂/nmc), (110)", "note": "It isn't the lowest form, as even at the crystal's own lattice a film that we count as having left this phase lies 0.45 J/m² lower in r²SCAN+rVV10.", "r²SCAN+rVV10": 3.79, "one-shot HSE06": 5.01, "HSE06": 4.89}], "agreement": {"margin": 0.05, "all methods": {"on_each_member's_sign": {"agree": 12, "disagree": 0}, "on_each_pair's_order": {"agree": 55, "disagree": 0, "too_close_to_tell": 11}}, "one-shot HSE06 against r²SCAN+rVV10": {"on_each_member's_sign": {"agree": 12, "disagree": 0}, "on_each_pair's_order": {"agree": 55, "disagree": 0, "too_close_to_tell": 11}, "mean_difference": 1.21, "mean_absolute_difference_as_percent_of_the_mean_size": 29.2, "mean_absolute_difference_in_changes_between_members_as_percent_of_their_mean_size": 11.3}, "HSE06 against r²SCAN+rVV10": {"on_each_member's_sign": {"agree": 10, "disagree": 0}, "on_each_pair's_order": {"agree": 35, "disagree": 0, "too_close_to_tell": 10}, "mean_difference": 1.1, "mean_absolute_difference_as_percent_of_the_mean_size": 25.9, "mean_absolute_difference_in_changes_between_members_as_percent_of_their_mean_size": 12.1}}}, {"quantity": "the crystal's ionisation energy through the film's faces, as their mean, in eV", "methods_and_checks": ["Single points, in VASP unless another code is named, on r²SCAN+rVV10 structures that the learned potential PET-MAD searched, at 0 K with static nuclei. One-shot HSE06 is HSE06's energy and levels on r²SCAN+rVV10's orbitals, without self-consistency. The crystals' ionisation energies in HSE06, one-shot or self-consistent, against 9 from photoemission on oxides and GaN: 7% off on average (our mark is 10%), and 3 are too large in size; the changes between them are 71% off (mark 50%), and 24 of 27 go the right way. This missed our marks. A search with twice the effort, from another seed, found a lower form, by over 0.02 J/m², in 0 of 40 bare films that keep their phase. The largest gain was 0.00 J/m², or 0% of their mean surface energy. The records give the forms so found, but a film with no such start may have missed as much. One-shot gaps are wider than self-consistent ones by 10% in TiO2, 32% in CeO2, and within 5% of them in our other compounds that had both."], "members": [{"member": "antipolar orthorhombic (Pbca), (001)", "note": "It was cut through a plane of cations, which left at least one face grooved or stepped, with its outer plane only partly filled. Its layers here are equal groups of cations in order of their heights as cut, and one may span two planes. It isn't the lowest form, as even at the crystal's own lattice a film that we count as having left this phase lies 0.15 J/m² lower in r²SCAN+rVV10.", "r²SCAN+rVV10": 7.68, "one-shot HSE06": 8.43}, {"member": "antipolar orthorhombic (Pbca), (010)", "note": "It isn't the lowest form, as even at the crystal's own lattice a film that we count as having left this phase lies 0.01 J/m² lower in r²SCAN+rVV10.", "r²SCAN+rVV10": 8.95, "one-shot HSE06": 9.7}, {"member": "antipolar orthorhombic (Pbca), (100)", "note": "It isn't the lowest form, as even at the crystal's own lattice a film that we count as having left this phase lies 0.31 J/m² lower in r²SCAN+rVV10.", "r²SCAN+rVV10": 7.87, "one-shot HSE06": 8.62, "HSE06": 8.64}, {"member": "monoclinic (P2₁/c), (001)", "note": "It has left its phase, as it was cut."}, {"member": "monoclinic (P2₁/c), (010)", "r²SCAN+rVV10": 8.06, "one-shot HSE06": 8.79, "HSE06": 8.8}, {"member": "monoclinic (P2₁/c), (100)", "r²SCAN+rVV10": 7.79, "one-shot HSE06": 8.52, "HSE06": 8.53}, {"member": "non-polar orthorhombic (Pbcn), (100)", "note": "It has left its phase, as it was cut, and its middle fits the monoclinic (P2₁/c) crystal. ZrO2's free Pbcn crystal isn't quite a minimum in r²SCAN+rVV10. "}, {"member": "polar orthorhombic (Pca2₁), (001)", "note": "It has left its phase, as it was cut. DFT relaxed no start in that phase."}, {"member": "polar orthorhombic (Pca2₁), (010)", "note": "It isn't the lowest form, as even at the crystal's own lattice a film that we count as having left this phase lies 0.36 J/m² lower in r²SCAN+rVV10.", "r²SCAN+rVV10": 7.76, "one-shot HSE06": 8.51, "HSE06": 8.53}, {"member": "polar orthorhombic (Pca2₁), (100)", "note": "It has left its phase, as it was cut."}, {"member": "tetragonal (P4₂/nmc), (001)", "note": "It has left its phase, as it was cut."}, {"member": "tetragonal (P4₂/nmc), (110)", "note": "It isn't the lowest form, as even at the crystal's own lattice a film that we count as having left this phase lies 0.45 J/m² lower in r²SCAN+rVV10.", "r²SCAN+rVV10": 8.19, "one-shot HSE06": 8.91, "HSE06": 8.94}], "agreement": {"margin": 0.05, "all methods": {"on_each_member's_sign": {"agree": 7, "disagree": 0}, "on_each_pair's_order": {"agree": 20, "disagree": 0, "too_close_to_tell": 1}}, "one-shot HSE06 against r²SCAN+rVV10": {"on_each_member's_sign": {"agree": 7, "disagree": 0}, "on_each_pair's_order": {"agree": 20, "disagree": 0, "too_close_to_tell": 1}, "mean_difference": 0.74, "mean_absolute_difference_as_percent_of_the_mean_size": 9.2, "mean_absolute_difference_in_changes_between_members_as_percent_of_their_mean_size": 3.0}, "HSE06 against r²SCAN+rVV10": {"on_each_member's_sign": {"agree": 5, "disagree": 0}, "on_each_pair's_order": {"agree": 9, "disagree": 0, "too_close_to_tell": 1}, "mean_difference": 0.754, "mean_absolute_difference_as_percent_of_the_mean_size": 9.5, "mean_absolute_difference_in_changes_between_members_as_percent_of_their_mean_size": 8.0}}}, {"quantity": "the mean strain of the free lattice, in per cent", "methods_and_checks": ["Single points, in VASP unless another code is named, on r²SCAN+rVV10 structures that the learned potential PET-MAD searched, at 0 K with static nuclei. One-shot HSE06 is HSE06's energy and levels on r²SCAN+rVV10's orbitals, without self-consistency. It hasn't been checked against measurements. A search with twice the effort, from another seed, found a lower form, by over 0.02 J/m², in 0 of 40 bare films that keep their phase. The largest gain was 0.00 J/m², or 0% of their mean surface energy. The records give the forms so found, but a film with no such start may have missed as much."], "members": [{"member": "antipolar orthorhombic (Pbca), (001)", "note": "It was cut through a plane of cations, which left at least one face grooved or stepped, with its outer plane only partly filled. Its layers here are equal groups of cations in order of their heights as cut, and one may span two planes. It isn't the lowest form, as even at the crystal's own lattice a film that we count as having left this phase lies 0.15 J/m² lower in r²SCAN+rVV10.", "r²SCAN+rVV10": -0.14}, {"member": "antipolar orthorhombic (Pbca), (010)", "note": "It isn't the lowest form, as even at the crystal's own lattice a film that we count as having left this phase lies 0.01 J/m² lower in r²SCAN+rVV10.", "r²SCAN+rVV10": 0.98}, {"member": "antipolar orthorhombic (Pbca), (100)", "note": "It isn't the lowest form, as even at the crystal's own lattice a film that we count as having left this phase lies 0.31 J/m² lower in r²SCAN+rVV10.", "r²SCAN+rVV10": 0.34}, {"member": "monoclinic (P2₁/c), (001)", "note": "It has left its phase, as it was cut.", "r²SCAN+rVV10": -0.72}, {"member": "monoclinic (P2₁/c), (010)", "r²SCAN+rVV10": -0.95}, {"member": "monoclinic (P2₁/c), (100)", "r²SCAN+rVV10": 0.01}, {"member": "non-polar orthorhombic (Pbcn), (100)", "note": "It has left its phase, as it was cut, and its middle fits the monoclinic (P2₁/c) crystal. ZrO2's free Pbcn crystal isn't quite a minimum in r²SCAN+rVV10. ", "r²SCAN+rVV10": -2.39}, {"member": "polar orthorhombic (Pca2₁), (001)", "note": "It has left its phase, as it was cut. DFT relaxed no start in that phase.", "r²SCAN+rVV10": -0.45}, {"member": "polar orthorhombic (Pca2₁), (010)", "note": "It isn't the lowest form, as even at the crystal's own lattice a film that we count as having left this phase lies 0.36 J/m² lower in r²SCAN+rVV10.", "r²SCAN+rVV10": 0.22}, {"member": "polar orthorhombic (Pca2₁), (100)", "note": "It has left its phase, as it was cut.", "r²SCAN+rVV10": 1.4}, {"member": "tetragonal (P4₂/nmc), (001)", "note": "It has left its phase, as it was cut.", "r²SCAN+rVV10": 1.22}, {"member": "tetragonal (P4₂/nmc), (110)", "note": "It isn't the lowest form, as even at the crystal's own lattice a film that we count as having left this phase lies 0.45 J/m² lower in r²SCAN+rVV10.", "r²SCAN+rVV10": -1.55}]}]}